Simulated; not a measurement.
{"formula": "Nb3Br8", "space_group": "R-3m", "property": "a calculation that gave no result", "of": "the optical frequencies, with the atoms that move in each", "method": {"name": "lattice dynamics at Γ, starting from the crystal as relaxed in B3LYP", "program": "our DFT code", "in_general": "The harmonic frequencies at the zone centre of the primitive cell are calculated in the ground state's own method and magnetic order, for a metal or an insulator. They leave out the longitudinal shift, anharmonicity and the rest of the zone, so they can't show that a crystal is stable. Against 15 or more crystals' measurements, r²SCAN's and HSE06's highest frequency was typically 2 or 3% off, more if soft. Our DFT code gives the force constants, or VASP the forces on displaced atoms, from which our own scripts take them. The scripts impose the crystal's symmetry and the acoustic sum rule, and find the modes."}, "notes": ["Its times may leave out other runs that it had begun."], "structure": {"cell": {"a": 7.237, "c": 64.212}, "sites": [["Nb", "18h", 0.1328, 0.8672, 0.4097], ["Br", "6c", 0, 0, 0.2349], ["Br", "6c", 0, 0, 0.3784], ["Br", "18h", 0.1655, 0.8345, 0.946], ["Br", "18h", 0.1638, 0.8362, 0.5627]], "relaxed_in": "B3LYP", "starting_structure": "a measured one from the Crystallography Open Database"}, "notes_on_the_results": {"notes": ["It was stopped before it finished."]}, "run_times": {"this_calculation": ["Our DFT code, B3LYP DFPT Γ-point phonons with their ground state, unfinished (22 atoms, 16 k-points, spin-polarised, cell with vacuum): 10 h on 32 vCPUs (Intel Xeon)."]}}